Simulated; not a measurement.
{"formula": "KNi2In9", "space_group": "P6/mmm", "property": "relaxed structure and formation energy", "method": {"name": "r²SCAN", "program": "dft", "known_error": "On alloys and other crystals with few anions or none in our tests, it missed measured formation enthalpies by 0.05 eV per atom and volumes by 1.5% on average. Its competing phases and elements may have used one too. Put on one zero, their energies agreed within 0.13 meV per atom in nine of ten, but about one magnetic run in fifty ended in another state."}, "notes": ["A learned potential took the relaxation's first steps, and DFT finished it. No distortion of lower symmetry was looked for, except any that an order of spins or orbitals brings, so the crystal may be unstable against one.", "The hull is built from a list of measured and predicted phases of these elements, in the same method. Most of those were relaxed by a learned potential and then loosely by DFT, which in a few left the potential's cell as it was.", "In our tests the cohesive energies of 22 transition metals missed by 0.4 eV per atom on average, and a compound carries its elements' errors in proportion.", "The states at the Fermi level are averaged over about 0.1 eV.", "A label such as In1 counts that element's sites, in the structure's order.", "The formation energy is relative to bcc K, ferromagnetic fcc Ni and tetragonal In.", "Our list of phases has no other structure of this formula, so none was compared."], "values": {"formation_energy_eV_per_atom": -0.196, "energy_above_hull_meV_per_atom": 11, "cohesive_energy_eV_per_atom": 2.84, "band_gap_eV": 0.0, "states_at_fermi_level_per_eV_per_atom": 0.3, "unenhanced_sommerfeld_coefficient_mJ_per_K2_per_mol_of_atoms": 0.7, "density_g_per_cm3": 6.88, "volume_Å3_per_atom": 23.93, "magnetic_order": "none", "dimensions_of_bonding": 3, "is_polar": false, "nearest_neighbours_Å": {"Ni–In": 2.52, "K–In": 3.84}, "neighbours": {"K": "12 In at 3.84 Å and 2 K at 4.34 Å", "Ni": "9 In (3 at 2.52 and 6 at 2.87 Å)", "In1": "2 Ni at 2.52 Å (180° apart) and 8 In at 3.14 Å", "In2": "2 Ni at 2.87 Å, 8 In (4 at 3.14, 2 at 3.16 and 2 at 3.26 Å) and 2 K at 3.84 Å"}, "lowest_mixture_of_other_formulas": [{"formula": "Ni3In7", "space_group": "Im-3m", "share_of_atoms": 0.556, "formation_energy_eV_per_atom": -0.183, "structure_is_from": "the Materials Project"}, {"formula": "KIn4", "space_group": "I4/mmm", "share_of_atoms": 0.37, "formation_energy_eV_per_atom": -0.25, "structure_is_from": "the Materials Project"}, {"formula": "KIn7", "space_group": "P4/mmm", "share_of_atoms": 0.074, "formation_energy_eV_per_atom": -0.166, "structure_is_by_analogy": true}], "energy_above_that_mixture_meV_per_atom": 11}, "measured": ["Measured at an unlisted temperature: a = 8.792 Å and c = 4.238 Å (Lei et al., Inorganic Chemistry, 2009; COD 4301695). The relaxed volume is 1.2% larger. In the measured cell, the relaxed fractional coordinates put every atom within 0.01 Å of its measured place.", "Measured: volume 23.64 Å³/atom (293 K, diffraction)."], "structure": {"cell": {"a": 8.742, "c": 4.339}, "sites": [["K", "1a", 0, 0, 0], ["Ni", "2c", "1/3", "2/3", 0], ["In", "3f", 0.5, 0, 0], ["In", "6m", 0.209, 0.418, 0.5]], "relaxed_in": "r²SCAN", "before_relaxation": {"source": "a measured one from the Crystallography Open Database", "space_group": "P6/mmm", "cell": {"a": 8.792, "c": 4.238}, "sites": [["K", "1a", 0, 0, 0], ["Ni", "2c", "1/3", "2/3", 0], ["In", "3f", 0.5, 0, 0], ["In", "6m", 0.2084, 0.4168, 0.5]]}}, "notes_on_the_results": {"notes": ["The relaxed crystal is itself among the listed phases, one from the Materials Project, and the Materials Project or the COD lists a sample in its space group.", "No lower state came from starting with parallel or opposed spins."]}, "run_times": {"relaxation_and_ground_state": ["r²SCAN single point, 7 runs (12 atoms): from 13 s (128 k-points, light settings) to 34 s (128 k-points, spin-polarised, light settings) on 4 vCPUs (AMD EPYC), summing to 2.5 min.", "r²SCAN single point, 3 runs (24 atoms, spin-polarised, light settings): from 9 s (4×4×4 k-mesh) to 19 s (64 k-points) on 16 vCPUs (AMD EPYC), summing to 43 s.", "r²SCAN relaxation, 2 runs (12 atoms): 14 s (225 k-points, 5 steps) and 16 s (396 k-points, 4 steps) on 16 vCPUs (AMD EPYC).", "r²SCAN single point with band energies (12 atoms, 225 k-points, bands at 98 k-points): 14 s on 16 vCPUs (AMD EPYC).", "Together these used 33 vCPU-minutes."]}}